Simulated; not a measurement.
{"material": "amorphous P₀.₈Ta₀.₂O₂.₅ on GaN", "family": "amorphous insulators on GaN and silicon carbide", "design": {"channel": "GaN", "host": "P", "guest": "Ta", "share": 0.2, "nitrogen": 0}, "what": "one cell of amorphous P₀.₈Ta₀.₂O₂.₅", "formula": "Ta6O75P24", "method": "Quenched from the melt with the learned potential PET-MAD, which also gave the vibrations, and relaxed with its cell in r²SCAN (our DFT code). The gap with vibrations is from one snapshot, so its difference from the gap at rest is noisy. A gap is at Γ. It passes over one filled level for every 20 anions, and up to as many empty ones that are spread over fewer than ten atoms. The optical permittivity is from r²SCAN in VASP.", "check_against_measurements": {"summary": "Barriers for holes were compared with 18 photoemission values from three groups, mostly of simple oxides on GaN. A change of insulator within one group's values was 0.63 eV off, against 1.03 eV for predicting no change, but among the metal oxides alone it was hardly better than predicting no change. Barriers for electrons failed the same check (1.6 eV off, no better than no change), and oxynitrides, the interface's own dipole and the other properties are unchecked.", "properties": {"barrier for holes": {"bar": "missed, with an error in a change of 0.63 eV, where 0.5 was allowed and predicting no change gives 1.03", "least_change_taken_as_resolved": "0.65 eV"}}, "failed": {"barrier for electrons": "an error in a change of 1.63 eV, against a bar of 0.50 and 1.60 for predicting no change"}}, "known_limit": "Against 12 measured cases on GaN and SiC, ten of this method's conduction edges were within about 0.8 eV, as often high as low. MgO's was about 3 eV too low, and that of an oxide of Al and Ti 1.5 eV too high. So a change in the barrier for electrons between insulators was no better than predicting none.", "caveats": ["By our own rule, a cell is partly crystallised if its cations' strongest Bragg peak is over half a perfect crystal's. Glassy ones have 0.15 to 0.4 of it, and some lie between.", "The hybrid's gaps of these glasses can miss those of real films by about 2 eV either way. Silica's is 9.9 eV against a measured 8.9 (Afanas'ev and Stesmans, 2000), and MgO's barriers on GaN are 2.3 eV for holes and 0.1 for electrons, against a measured 1.2 and 2.8 (Supardan and colleagues, 2019)."], "quench_ps": 14.1, "partly_crystallised": false, "density_g_cm3": 2.767, "optical_permittivity_zz": 2.26, "gap_ev": {"r2scan": 3.06, "hse06": 4.399, "dielectric_dependent_pbe0": 7.063, "dielectric_dependent_pbe0_with_vibrations": 6.493}, "cations": {"P": {"anions_around": 4.0, "median_bond_angstrom": 1.558}, "Ta": {"anions_around": 6.0, "median_bond_angstrom": 1.975}}, "largest_force_left_ev_angstrom": 0.067, "structure_from_learned_potential": {"lattice_angstrom": [[12.661, 0.0, 0.0], [0.0, 12.661, 0.0], [0.0, 0.0, 12.661]], "sites_fractional": [["O", 0.2645, 0.5374, 0.3232], ["O", 0.6942, 0.2696, 0.4674], ["O", 0.7449, 0.6045, 0.3329], ["O", 0.347, 0.6362, 0.9922], ["O", 0.8995, 0.6562, 0.1845], ["O", 0.8031, 0.2888, 0.0931], ["P", 0.4092, 0.1208, 0.4197], ["P", 0.5334, 0.7731, 0.563], ["Ta", 0.2755, 0.795, 0.5334], ["P", 0.5062, 0.685, 0.2273], ["P", 0.4537, 0.0297, 0.8251], ["P", 0.3527, 0.5972, 0.3877], ["P", 0.6314, 0.0081, 0.0946], ["O", 0.2857, 0.8247, 0.0604], ["O", 0.8842, 0.0333, 0.9453], ["O", 0.3898, 0.5422, 0.4802], ["P", 0.2943, 0.9537, 0.3239], ["O", 0.5801, 0.9737, 0.1958], ["O", 0.8858, 0.1084, 0.3392], ["Ta", 0.9984, 0.6837, 0.2917], ["O", 0.0624, 0.1878, 0.3983], ["O", 0.9266, 0.113, 0.142], ["O", 0.5986, 0.6224, 0.1825], ["P", 0.5844, 0.1713, 0.9451], ["O", 0.9315, 0.5602, 0.3717], ["O", 0.5686, 0.8259, 0.6715], ["O", 0.4438, 0.7362, 0.1397], ["O", 0.8921, 0.5124, 0.6658], ["O", 0.4129, 0.7507, 0.578], ["O", 0.4116, 0.2339, 0.4235], ["O", 0.544, 0.272, 0.9789], ["P", 0.9236, 0.3634, 0.8823], ["O", 0.955, 0.4061, 0.1578], ["Ta", 0.5531, 0.9188, 0.3434], ["O", 0.1016, 0.5946, 0.2414], ["O", 0.8821, 0.7972, 0.3475], ["O", 0.2485, 0.1112, 0.6583], ["O", 0.7301, 0.0722, 0.1115], ["P", 0.7921, 0.3257, 0.4827], ["O", 0.5098, 0.0606, 0.3777], ["O", 0.0369, 0.0012, 0.2671], ["O", 0.781, 0.4492, 0.4471], ["O", 0.5329, 0.9314, 0.8317], ["P", 0.3256, 0.717, 0.0708], ["O", 0.6194, 0.7636, 0.8508], ["O", 0.742, 0.6788, 0.0237], ["O", 0.551, 0.7721, 0.2984], ["P", 0.7973, 0.8561, 0.288], ["O", 0.5387, 0.1226, 0.8391], ["O", 0.8528, 0.9504, 0.2253], ["P", 0.9567, 0.1774, 0.4405], ["O", 0.0781, 0.9357, 0.0805], ["O", 0.6542, 0.906, 0.0296], ["Ta", 0.7525, 0.628, 0.1642], ["O", 0.8324, 0.3685, 0.793], ["O", 0.3898, 0.0528, 0.5219], ["O", 0.9948, 0.6664, 0.6199], ["O", 0.706, 0.1614, 0.9309], ["O", 0.2195, 0.4668, 0.1372], ["O", 0.5996, 0.6877, 0.5255], ["P", 0.8197, 0.5595, 0.4137], ["O", 0.9123, 0.2466, 0.9222], ["O", 0.4432, 0.6068, 0.2963], ["O", 0.4351, 0.0361, 0.7021], ["O", 0.9146, 0.1302, 0.5375], ["O", 0.8174, 0.6989, 0.7079], ["P", 0.8002, 0.4247, 0.6879], ["P", 0.8578, 0.3991, 0.0974], ["P", 0.0839, 0.7158, 0.5514], ["O", 0.8765, 0.8396, 0.9837], ["O", 0.364, 0.0307, 0.8949], ["O", 0.8681, 0.4302, 0.9738], ["P", 0.9263, 0.0505, 0.2436], ["O", 0.3995, 0.9035, 0.297], ["O", 0.1929, 0.6628, 0.5701], ["P", 0.5241, 0.812, 0.7893], ["O", 0.3015, 0.9165, 0.6234], ["P", 0.3293, 0.0361, 0.6313], ["O", 0.3119, 0.7137, 0.4025], ["O", 0.1163, 0.8295, 0.5734], ["O", 0.7855, 0.9017, 0.8374], ["P", 0.2162, 0.5563, 0.2067], ["O", 0.2649, 0.6656, 0.1753], ["O", 0.0748, 0.8097, 0.2408], ["P", 0.8998, 0.9219, 0.89], ["O", 0.2456, 0.9023, 0.421], ["O", 0.9927, 0.9103, 0.8249], ["O", 0.7447, 0.7891, 0.204], ["O", 0.0252, 0.4, 0.8466], ["O", 0.8936, 0.2925, 0.4217], ["O", 0.5532, 0.0756, 0.0282], ["Ta", 0.8347, 0.1554, 0.0174], ["O", 0.218, 0.9481, 0.2291], ["O", 0.0536, 0.7048, 0.4358], ["O", 0.5328, 0.873, 0.4856], ["P", 0.8732, 0.6317, 0.6346], ["Ta", 0.7292, 0.8076, 0.9461], ["P", 0.1004, 0.918, 0.1908], ["O", 0.8224, 0.6291, 0.519], ["O", 0.7105, 0.9085, 0.3559], ["O", 0.6952, 0.4691, 0.6833], ["O", 0.4221, 0.7624, 0.7985], ["O", 0.8316, 0.3393, 0.6024], ["O", 0.3146, 0.0739, 0.3437], ["O", 0.7714, 0.4826, 0.1321]]}, "structure_after_r2scan": {"lattice_angstrom": [[12.537, -0.016, 0.459], [-0.016, 12.053, -0.067], [0.459, -0.067, 12.044]], "sites_fractional": [["O", 0.2621, 0.5249, 0.34], ["O", 0.6926, 0.2423, 0.4867], ["O", 0.7285, 0.5969, 0.3405], ["O", 0.424, 0.5938, 0.0154], ["O", 0.9037, 0.6431, 0.1853], ["O", 0.8134, 0.2756, 0.0723], ["P", 0.4035, 0.1488, 0.4112], ["P", 0.5148, 0.8008, 0.5695], ["Ta", 0.2445, 0.8258, 0.5438], ["P", 0.508, 0.688, 0.2468], ["P", 0.4416, 0.0509, 0.8335], ["P", 0.3333, 0.6009, 0.4123], ["P", 0.6525, 0.9946, 0.072], ["O", 0.3108, 0.7811, 0.0229], ["O", 0.9138, 0.0119, 0.9113], ["O", 0.3567, 0.5545, 0.5174], ["P", 0.301, 0.967, 0.3178], ["O", 0.5933, 0.9667, 0.1819], ["O", 0.9057, 0.1223, 0.3209], ["Ta", 0.9992, 0.667, 0.2952], ["O", 0.0711, 0.1877, 0.4169], ["O", 0.9542, 0.1077, 0.1133], ["O", 0.5978, 0.6191, 0.1882], ["P", 0.6129, 0.1674, 0.9182], ["O", 0.913, 0.5481, 0.384], ["O", 0.5432, 0.8496, 0.6859], ["O", 0.4413, 0.7438, 0.1636], ["O", 0.8748, 0.5157, 0.6727], ["O", 0.3899, 0.8024, 0.5716], ["O", 0.4015, 0.2678, 0.414], ["O", 0.58, 0.2795, 0.9449], ["P", 0.952, 0.3677, 0.8747], ["O", 0.9358, 0.379, 0.2003], ["Ta", 0.5635, 0.9393, 0.3427], ["O", 0.1044, 0.5692, 0.2425], ["O", 0.8835, 0.7925, 0.3539], ["O", 0.249, 0.1679, 0.6825], ["O", 0.7551, 0.0561, 0.0914], ["P", 0.7831, 0.3124, 0.5046], ["O", 0.511, 0.0886, 0.3707], ["O", 0.0622, 0.0056, 0.2507], ["O", 0.7585, 0.4413, 0.4753], ["O", 0.4711, 0.9272, 0.8641], ["P", 0.3609, 0.684, 0.0676], ["O", 0.5871, 0.7631, 0.8572], ["O", 0.7465, 0.6699, 0.0074], ["O", 0.5597, 0.7791, 0.314], ["P", 0.8093, 0.8588, 0.2869], ["O", 0.5592, 0.1066, 0.8175], ["O", 0.8806, 0.9441, 0.2144], ["P", 0.9578, 0.1699, 0.4456], ["O", 0.1056, 0.907, 0.064], ["O", 0.6744, 0.8906, 0.0019], ["Ta", 0.7532, 0.6259, 0.1558], ["O", 0.8331, 0.3815, 0.8279], ["O", 0.3714, 0.0801, 0.5206], ["O", 0.9489, 0.7042, 0.6357], ["O", 0.7358, 0.1461, 0.8968], ["O", 0.2346, 0.4229, 0.1563], ["O", 0.5684, 0.6983, 0.5353], ["P", 0.7973, 0.5536, 0.4255], ["O", 0.9508, 0.2411, 0.8989], ["O", 0.4404, 0.6111, 0.3261], ["O", 0.4141, 0.0419, 0.7077], ["O", 0.9015, 0.1041, 0.5326], ["O", 0.7748, 0.6861, 0.7448], ["P", 0.7862, 0.4216, 0.7198], ["P", 0.8687, 0.3839, 0.1075], ["P", 0.053, 0.7356, 0.5586], ["O", 0.8875, 0.8053, 0.925], ["O", 0.3667, 0.1042, 0.9132], ["O", 0.9321, 0.4258, 0.9932], ["P", 0.951, 0.0522, 0.225], ["O", 0.4094, 0.9127, 0.31], ["O", 0.1555, 0.7052, 0.6167], ["P", 0.4879, 0.8094, 0.8034], ["O", 0.2528, 0.9581, 0.6353], ["P", 0.3103, 0.073, 0.6426], ["O", 0.2803, 0.719, 0.4157], ["O", 0.0747, 0.8561, 0.5338], ["O", 0.7918, 0.9012, 0.7993], ["P", 0.2244, 0.5272, 0.2154], ["O", 0.2744, 0.6363, 0.1676], ["O", 0.0881, 0.799, 0.2477], ["P", 0.9112, 0.9022, 0.8395], ["O", 0.2337, 0.9292, 0.4196], ["O", 0.0002, 0.8903, 0.7564], ["O", 0.7555, 0.789, 0.2011], ["O", 0.0363, 0.4157, 0.8029], ["O", 0.8943, 0.2926, 0.4425], ["O", 0.5784, 0.0772, 0.0154], ["Ta", 0.86, 0.14, 0.9878], ["O", 0.2423, 0.9376, 0.2125], ["O", 0.0463, 0.6707, 0.4514], ["O", 0.5441, 0.9054, 0.496], ["P", 0.842, 0.637, 0.6497], ["Ta", 0.7346, 0.7784, 0.8915], ["P", 0.1229, 0.9034, 0.1807], ["O", 0.7897, 0.6364, 0.5359], ["O", 0.7229, 0.9273, 0.353], ["O", 0.6794, 0.4664, 0.7302], ["O", 0.3945, 0.7411, 0.7935], ["O", 0.8116, 0.3255, 0.633], ["O", 0.3189, 0.0951, 0.326], ["O", 0.7765, 0.4728, 0.1234]]}, "run_times": ["r²SCAN and HSE06 on the channel's crystal in our DFT code (4 atoms): 11 s on 16 vCPUs (Intel Xeon).", "melt, quench and vibrations of the glass with PET-MAD, 6 runs (105 atoms): 1,913 to 1,965 s each on 4 vCPUs (AMD EPYC).", "r²SCAN relaxation of the glass in our DFT code, 6 runs (105 atoms): 298 to 914 s each on 16 vCPUs (AMD EPYC, Intel Xeon).", "levels of the glass in our DFT code, once with HSE06 and twice with dielectric-dependent PBE0, 6 runs (105 atoms): 235 to 437 s each on 16 vCPUs (AMD EPYC, Intel Xeon).", "melt and quench of the insulator on the channel with PET-MAD, 10 runs (282 atoms): 1,233 to 5,911 s each on 16 vCPUs (AMD EPYC).", "r²SCAN relaxation of the stack in our DFT code, 10 runs (372 atoms): 541 to 1,121 s each on 16 vCPUs (AMD EPYC, Intel Xeon)."]}